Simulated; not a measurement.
{"formula": "BaAg4In4", "space_group": "P4_2/nmc", "property": "relaxed structure and formation energy", "method": {"name": "r²SCAN", "program": "dft", "known_error": "On alloys and other crystals with few anions or none in our tests, it missed measured formation enthalpies by 0.05 eV per atom and volumes by 1.5% on average. Its competing phases and elements may have used any of our builds. Put on one zero, their energies agreed within 0.13 meV per atom in nine of ten, but about one magnetic run in fifty ended in another state."}, "notes": ["A learned potential took the relaxation's first steps, and DFT finished it. No distortion of lower symmetry was looked for, except any that an order of spins or orbitals brings, so the crystal may be unstable against one.", "The hull is built from a list of measured and predicted phases of these elements, in the same method. Most of those were relaxed by a learned potential and then loosely by DFT, which in a few left the potential's cell as it was.", "In our tests the cohesive energies of 22 transition metals missed by 0.4 eV per atom on average, and a compound carries its elements' errors in proportion.", "The states at the Fermi level are averaged over about 0.1 eV.", "The formation energy is relative to bcc Ba, fcc Ag and tetragonal In.", "Our list of phases has no other structure of this formula, so none was compared."], "structure": {"origin_choice": 2, "cell": {"a": 6.796, "c": 9.572}, "sites": [["Ba", "2a", 0.75, 0.25, 0.75], ["Ag", "8g", 0.25, 0.0458, 0.5667], ["In", "8g", 0.25, 0.0177, 0.8605]], "relaxed_in": "r²SCAN", "before_relaxation": {"source": "a calculated one from the Alexandria database", "space_group": "P4_2/nmc", "origin_choice": 2, "cell": {"a": 6.877, "c": 9.668}, "sites": [["Ba", "2a", 0.75, 0.25, 0.75], ["Ag", "8g", 0.25, 0.0457, 0.5666], ["In", "8g", 0.25, 0.0176, 0.8608]]}}, "values": {"formation_energy_eV_per_atom": -0.227, "energy_above_hull_meV_per_atom": 60, "cohesive_energy_eV_per_atom": 2.79, "band_gap_eV": 0.0, "states_at_fermi_level_per_eV_per_atom": 0.41, "unenhanced_sommerfeld_coefficient_mJ_per_K2_per_mol_of_atoms": 0.96, "density_g_per_cm3": 7.72, "volume_Å3_per_atom": 24.56, "magnetic_order": "none", "dimensions_of_bonding": 3, "is_polar": false, "nearest_neighbours_Å": {"Ag–Ag": 2.78, "Ag–In": 2.8, "Ba–Ag": 3.64}, "neighbours": {"Ba": "12 Ag (4 at 3.64 and 8 at 4.07 Å) and 8 In at 3.89 Å", "Ag": "1 Ag at 2.78 Å, 5 In (2 at 2.80, 1 at 2.82 and 2 at 2.88 Å) and 3 Ba (1 at 3.64 and 2 at 4.07 Å) [3 more Ag at 3.68 to 4.02 Å]", "In": "5 Ag (2 at 2.80, 1 at 2.82 and 2 at 2.88 Å), 4 In (1 at 3.16, 2 at 3.33 and 1 at 3.64 Å) and 2 Ba at 3.89 Å"}, "lowest_mixture_of_other_formulas": [{"formula": "Ag7In", "space_group": "Fm-3m", "share_of_atoms": 0.444, "formation_energy_eV_per_atom": -0.032, "structure_is_from": "Alexandria"}, {"formula": "BaIn4", "space_group": "I4/mmm", "share_of_atoms": 0.278, "formation_energy_eV_per_atom": -0.513, "structure_is_from": "the Materials Project"}, {"formula": "BaAgIn3", "space_group": "I4mm", "share_of_atoms": 0.278, "formation_energy_eV_per_atom": -0.47, "structure_is_from": "OQMD"}], "energy_above_that_mixture_meV_per_atom": 60}, "notes_on_the_results": {"notes": ["No lower state came from starting with parallel spins."]}, "run_times": {"relaxation_and_ground_state": ["The learned potential PET-MAD, first guess at the structure, which DFT may not use (18 atoms): 12 s on 4 vCPUs (Intel Xeon).", "r²SCAN single point, 4 runs (18 atoms): from 16 s (72 k-points, light settings) to 32 s (72 k-points, spin-polarised, light settings) on 4 vCPUs (Intel Xeon), summing to 99 s.", "r²SCAN single point (18 atoms, 200 k-points): 17 s on 16 vCPUs (Intel Xeon).", "r²SCAN relaxation (18 atoms, 96 k-points, 4 steps): 24 s on 16 vCPUs (Intel Xeon).", "r²SCAN single point with band energies (18 atoms, 96 k-points, bands at 78 k-points): 27 s on 16 vCPUs (Intel Xeon).", "Together these used 26 vCPU-minutes."]}}